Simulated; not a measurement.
{"formula": "Na5CuO2S", "space_group": "P4/mmm", "property": "relaxed structure and formation energy", "method": {"name": "r²SCAN", "program": "dft", "known_error": "On compounds other than oxides and halides in our tests, it missed measured formation enthalpies by 0.06 eV per atom and volumes by 1.6% on average. Its competing phases and elements may have used any of our builds. Put on one zero, their energies agreed within 0.13 meV per atom in nine of ten, but about one magnetic run in fifty ended in another state."}, "notes": ["A learned potential took the relaxation's first steps, and DFT finished it. No distortion of lower symmetry was looked for, except any that an order of spins or orbitals brings, so the crystal may be unstable against one.", "The hull is built from a list of measured and predicted phases of these elements, in the same method. Most of those were relaxed by a learned potential and then loosely by DFT, which in a few left the potential's cell as it was.", "In our tests the cohesive energies of 22 transition metals missed by 0.4 eV per atom on average, and a compound carries its elements' errors in proportion.", "A label such as Na1 counts that element's sites, in the structure's order.", "The formation energy is relative to bcc Na, fcc Cu, O₂ molecules and orthorhombic S₈.", "Our list of phases has no other structure of this formula, so none was compared.", "r²SCAN binds monovalent Cu in oxides too weakly against divalent Cu and the metal, by about 0.1 eV for each Cu atom in our test against measurement. So it makes Cu₂O unstable against CuO and Cu, though the real one is stable.", "r²SCAN puts Cu's and Ag's filled d levels too high, so such a compound's gap is typically 0.6 to 1.1 eV too narrow, and can close."], "values": {"formation_energy_eV_per_atom": -1.266, "energy_above_hull_meV_per_atom": 0, "cohesive_energy_eV_per_atom": 3.26, "band_gap_eV": 2.03, "gap_is_direct": false, "least_direct_gap_eV": 2.13, "density_g_per_cm3": 2.44, "volume_Å3_per_atom": 18.37, "magnetic_order": "none", "dimensions_of_bonding": 3, "is_polar": false, "nearest_neighbours_Å": {"Cu–O": 1.78, "Na–O": 2.26, "Na–S": 2.98}, "neighbours": {"Na1": "2 O at 2.26 Å (180° apart), 8 Na at 2.98 Å and 4 S at 3.20 Å [NaO₂S₄ octahedron, uneven bonds]", "Na2": "2 O at 2.28 Å (164° apart), 2 Na at 2.98 Å and 2 S at 2.98 Å [NaO₂S₂, with angles of 95, 99 and 164°]", "Cu": "2 O at 1.78 Å (180° apart)", "O": "1 Cu at 1.78 Å and 5 Na (1 at 2.26 and 4 at 2.28 Å) [OCuNa₅ octahedron, angles 82 to 98°]", "S": "12 Na (8 at 2.98 and 4 at 3.20 Å) [SNa₁₂ cuboctahedron]"}, "shortest_distances_of_other_pairs_Å": {"Na–Cu": 3.09}, "lowest_mixture_of_other_formulas": [{"formula": "Na3CuO2", "space_group": "P4_2/mnm", "share_of_atoms": 0.667, "formation_energy_eV_per_atom": -1.242, "structure_is_from": "the Materials Project"}, {"formula": "Na2S", "space_group": "Fm-3m", "share_of_atoms": 0.333, "formation_energy_eV_per_atom": -1.274, "structure_is_from": "the Materials Project"}], "energy_above_that_mixture_meV_per_atom": -14}, "measured": ["Measured at an unlisted temperature: a = 4.550 Å and c = 8.192 Å (Amann and Möller, Zeitschrift für anorganische und allgemeine Chemie 629, 1643, 2003; COD 1534560). The relaxed volume is 2.5% smaller. In the measured cell, the relaxed fractional coordinates put every atom within 0.02 Å of its measured place.", "Measured: volume 18.84 Å³/atom (diffraction)."], "structure": {"cell": {"a": 4.519, "c": 8.097}, "sites": [["Na", "1a", 0, 0, 0], ["Na", "4i", 0, 0.5, 0.2397], ["Cu", "1b", 0, 0, 0.5], ["O", "2g", 0, 0, 0.2797], ["S", "1c", 0.5, 0.5, 0]], "relaxed_in": "r²SCAN", "before_relaxation": {"source": "a measured one from the Crystallography Open Database", "space_group": "P4/mmm", "cell": {"a": 4.55, "c": 8.192}, "sites": [["Na", "1a", 0, 0, 0], ["Na", "4i", 0, 0.5, 0.2378], ["Cu", "1b", 0, 0, 0.5], ["O", "2g", 0, 0, 0.2802], ["S", "1c", 0.5, 0.5, 0]]}}, "notes_on_the_results": {"notes": ["Through its 2 O and 4 S, Na1 shares faces with 8 Na, edges with 4 Na, and corners with 20 Na (Na–S–Na 122 to 180°). Through its 2 O and 2 S, Na2 shares faces with 2 Na, edges with 5 Na, and corners with 14 Na (Na–S/O–Na 99 to 180°). That count leaves out Cu.", "The relaxed crystal is itself among the listed phases, one from the Materials Project, and the Materials Project or the COD lists a sample in its space group.", "No moments survive from a start with parallel spins.", "The band gap is indirect, from Z to Γ. The least direct gap lies at Γ."]}, "run_times": {"relaxation_and_ground_state": ["r²SCAN single point, 2 runs (9 atoms): 7 s (75 k-points, spin-polarised) and 9 s (216 k-points) on 4 vCPUs (AMD EPYC).", "r²SCAN relaxation (9 atoms, 75 k-points, 5 steps): 8 s on 4 vCPUs (AMD EPYC).", "r²SCAN single point with band energies, 2 runs (9 atoms, 75 k-points): 5 s (bands at 56 k-points) and 6 s (bands at 13 k-points) on 4 vCPUs (AMD EPYC).", "Together these used 2.3 vCPU-minutes."]}}